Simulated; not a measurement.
{"formula": "C9H10ClN3O5Ru", "space_group": "P-1", "property": "relaxed structure and formation energy", "method": {"name": "r²SCAN+rVV10", "program": "dft", "known_error": "On molecular and organic crystals with hydrogen in our tests, none with a Hubbard U, it put 14 formation energies 0.1 eV per atom below their measured enthalpies, and made volumes 5% too small, on average. Its competing phases and elements may have used any of our builds. Put on one zero, their energies agreed within 0.13 meV per atom in nine of ten, but about one magnetic run in fifty ended in another state."}, "notes": ["The hull is built from a list of measured and predicted phases of these elements, in the same method. Most of those were relaxed by a learned potential and then loosely by DFT, which in a few left the potential's cell as it was.", "In our tests the cohesive energies of 22 transition metals missed by 0.4 eV per atom on average, and a compound carries its elements' errors in proportion.", "The formation energy leaves out zero-point energy, which matters with so much hydrogen, and in our tests those of compounds rich in N–H bonds lay 0.06 to 0.19 eV per atom below their measured enthalpies.", "The cohesive energy is relative to free atoms, and not to free molecules.", "An organic compound can lie far above the hull and still keep, since its bonds change only over high barriers.", "The groups are judged by their atoms' distances, and leave out bonds to metals.", "A label such as C1 counts that element's sites, in the structure's order.", "The formation energy is relative to hcp Ru, graphite, O₂ molecules, N₂ molecules, H₂ molecules and Cl₂ molecules.", "Our list of phases has no other structure of this formula, so none was compared.", "In a crystal of molecules, the gap in r²SCAN+rVV10 was typically 35 to 45% narrower than by G₀W₀ in our tests."], "values": {"formation_energy_eV_per_atom": -0.404, "energy_above_hull_meV_per_atom": 245, "cohesive_energy_eV_per_atom": 4.86, "band_gap_eV": 2.73, "gap_is_direct": false, "least_direct_gap_eV": 2.75, "density_g_per_cm3": 2.02, "volume_Å3_per_atom": 10.67, "magnetic_order": "none", "covalent_groups_of_non_metals_per_formula_unit": {"C4H5N3O": 1, "CO": 2, "C3H5O2": 1}, "dimensions_of_bonding": 0, "is_polar": false, "nearest_neighbours_Å": {"N–H": 1.02, "O–H": 1.03, "C–H": 1.08, "C–O": 1.15, "C–N": 1.29, "Ru–C": 1.85, "Ru–Cl": 2.46}, "neighbours": {"Ru": "3 C (1 at 1.85, 1 at 1.86 and 1 at 2.04 Å), 2 N at 2.15 and 2.18 Å and 1 Cl at 2.46 Å [RuC₃N₂Cl octahedron, uneven bonds, angles 75 to 102°]", "C1, C5 and C6": "1 H at 1.08 Å, 1 N at 1.29 to 1.37 Å and 1 C at 1.37 to 1.43 Å (N–C–C 106 to 115°)", "C2 and C8": "1 O at 1.15 Å and 1 Ru at 1.85 to 1.86 Å (O–C–Ru 178°)", "C3": "2 N at 1.34 and 1.35 Å and 1 C at 1.43 Å", "C4": "2 O at 1.23 and 1.34 Å (119° apart) and 1 Ru at 2.04 Å", "C7": "2 H at 1.09 Å (109° apart), 1 O at 1.46 Å and 1 C at 1.50 Å (O–C–C 106°)", "C9": "3 H at 1.09 Å and 1 C at 1.50 Å", "O1, O2 and O5": "1 C at 1.15 to 1.23 Å", "O3": "1 H at 1.03 Å and 1 N at 1.35 Å", "O4": "2 C at 1.34 and 1.46 Å (117° apart)", "N1": "2 C at 1.34 and 1.36 Å (107° apart) and 1 Ru at 2.18 Å", "N2": "1 H at 1.02 Å and 2 C at 1.35 and 1.37 Å (C–N–C 108°)", "N3": "1 C at 1.29 Å, 1 O at 1.35 Å (C–N–O 117°) and 1 Ru at 2.15 Å", "H1, H3, H5, H6, H7, H8, H9 and H10": "1 C at 1.08 to 1.09 Å", "H2": "1 O at 1.03 Å, facing 1 O at 1.51 Å (O–H···O 166°)", "H4": "1 N at 1.02 Å, facing 1 Cl at 2.49 Å (N–H···Cl 131°)", "Cl": "1 Ru at 2.46 Å"}, "lowest_mixture_of_other_formulas": [{"formula": "NH4HCO3", "space_group": "Pccn", "share_of_atoms": 0.345, "formation_energy_eV_per_atom": -0.965, "structure_is_from": "the Materials Project"}, {"formula": "C", "share_of_atoms": 0.224}, {"formula": "NH4Cl", "space_group": "P-43m", "share_of_atoms": 0.207, "formation_energy_eV_per_atom": -0.706, "structure_is_from": "the Materials Project"}, {"formula": "C3H3O3N3", "space_group": "C2/c", "share_of_atoms": 0.138, "formation_energy_eV_per_atom": -0.711, "structure_is_from": "the Materials Project"}, {"formula": "CO2", "space_group": "Pa-3", "share_of_atoms": 0.052, "formation_energy_eV_per_atom": -1.384, "structure_is_from": "the Materials Project"}, {"formula": "Ru", "share_of_atoms": 0.035}], "energy_above_that_mixture_meV_per_atom": 245}, "structure": {"cell": {"a": 6.824, "b": 7.614, "c": 13.694, "alpha": 75.23, "beta": 90.72, "gamma": 65.28}, "sites": [["Ru", "2i", 0.1848, 0.2892, 0.2524], ["C", "2i", 0.0434, 0.7862, 0.4171], ["C", "2i", 0.0691, 0.2926, 0.1285], ["C", "2i", 0.0865, 0.8837, 0.6335], ["C", "2i", 0.1883, 0.561, 0.1874], ["C", "2i", 0.1926, 0.8394, 0.3673], ["C", "2i", 0.2147, 0.6719, 0.6518], ["C", "2i", 0.36, 0.7559, 0.0952], ["C", "2i", 0.4629, 0.1502, 0.2213], ["C", "2i", 0.4374, 0.2876, 0.9554], ["O", "2i", 0.002, 0.2878, 0.0525], ["O", "2i", 0.035, 0.7234, 0.185], ["O", "2i", 0.2396, 0.3601, 0.7172], ["O", "2i", 0.3647, 0.5602, 0.1459], ["O", "2i", 0.367, 0.9315, 0.7997], ["N", "2i", 0.1101, 0.0445, 0.3362], ["N", "2i", 0.1305, 0.0378, 0.584], ["N", "2i", 0.1281, 0.5609, 0.7016], ["H", "2i", 0.0464, 0.641, 0.4509], ["H", "2i", 0.1416, 0.3052, 0.7579], ["H", "2i", 0.2114, 0.8447, 0.041], ["H", "2i", 0.2666, 0.0268, 0.5512], ["H", "2i", 0.3552, 0.8331, 0.153], ["H", "2i", 0.292, 0.3705, 0.8993], ["H", "2i", 0.3505, 0.7443, 0.3518], ["H", "2i", 0.3712, 0.6097, 0.625], ["H", "2i", 0.4309, 0.3746, 1.0084], ["H", "2i", 0.4351, 0.1467, 0.998], ["Cl", "2i", 0.3355, 0.2793, 0.419]], "relaxed_in": "r²SCAN+rVV10", "before_relaxation": {"source": "a measured one from the Crystallography Open Database", "space_group": "P-1", "cell": {"a": 6.894, "b": 7.79, "c": 13.962, "alpha": 74.76, "beta": 89.25, "gamma": 63.95}, "sites": [["Ru", "2i", 0.1773, 0.2835, 0.2565], ["C", "2i", 0.0555, 0.7829, 0.417], ["C", "2i", 0.0682, 0.2896, 0.1338], ["C", "2i", 0.0841, 0.8926, 0.6315], ["C", "2i", 0.1744, 0.551, 0.1923], ["C", "2i", 0.1994, 0.8377, 0.3677], ["C", "2i", 0.2182, 0.6836, 0.6489], ["C", "2i", 0.3345, 0.7484, 0.1002], ["C", "2i", 0.4602, 0.147, 0.2247], ["C", "2i", 0.4668, 0.2857, 0.9524], ["O", "2i", 0.0089, 0.2883, 0.0589], ["O", "2i", 0.0202, 0.7103, 0.1917], ["O", "2i", 0.2552, 0.3737, 0.7126], ["O", "2i", 0.3478, 0.5529, 0.1484], ["O", "2i", 0.3701, 0.9335, 0.7952], ["N", "2i", 0.1111, 0.0403, 0.3378], ["N", "2i", 0.1221, 0.0463, 0.5826], ["N", "2i", 0.1357, 0.574, 0.6975], ["H", "2i", 0.0752, 0.6506, 0.4457], ["H", "2i", 0.1889, 0.323, 0.7479], ["H", "2i", 0.2017, 0.8306, 0.0518], ["H", "2i", 0.2414, 0.0329, 0.5571], ["H", "2i", 0.3299, 0.8184, 0.1507], ["H", "2i", 0.337, 0.3606, 0.9032], ["H", "2i", 0.3392, 0.7491, 0.3561], ["H", "2i", 0.3572, 0.6307, 0.6262], ["H", "2i", 0.46, 0.3617, 0.9993], ["H", "2i", 0.4736, 0.1569, 0.9891], ["Cl", "2i", 0.325, 0.2732, 0.4161]]}}, "measured": ["The calculation began from the structure of COD 7020012 (Oresmaa et al., Dalton transactions, 2012, doi:10.1039/c2dt31002c)."], "notes_on_the_results": {"notes": ["DFT reaches this structure both by itself and after a learned potential has taken the relaxation's first steps. No distortion of lower symmetry was looked for, except any that an order of spins or orbitals brings, so the crystal may be unstable against one.", "The strongest bonds, judged by their lengths, form separate RuC₉O₅N₃H₁₀Cl groups, and the shortest contact between those is H–H at 2.01 Å. Between atoms other than H it is O–O at 2.90 Å.", "No moments survive from a start with parallel spins.", "The band gap is indirect, from the zone-boundary point k = (0, 0.5, 0.5) to a point near k = (0.23, 0.38, 0.07). The least direct gap lies at the zone-boundary point k = (0, 0.5, 0.5). Here k is in the reciprocal axes of the conventional cell."]}, "run_times": {"relaxation_and_ground_state": ["The learned potential PET-MAD, first guess at the structure, which DFT may not use (58 atoms): 32 s on 4 vCPUs (Intel Xeon).", "r²SCAN+rVV10 single point, 2 runs (58 atoms, 18 k-points, spin-polarised): 17 to 25 s each on 16 vCPUs (Intel Xeon).", "r²SCAN+rVV10 relaxation, 5 runs (58 atoms): from 18 s (18 k-points, 2 steps) to 53 s (80 k-points, 2 steps) on 16 vCPUs (Intel Xeon), summing to 3.2 min.", "r²SCAN+rVV10 single point with band energies, 2 runs (58 atoms, 18 k-points): 20 s (bands at 62 k-points) and 40 s (bands at 90 k-points) on 16 vCPUs (Intel Xeon).", "Together these used 81 vCPU-minutes."]}}